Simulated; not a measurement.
{"formula": "Sc3NiAl3Ge2", "space_group": "P-62m", "property": "orbital make-up of the electronic states", "method": {"name": "r²SCAN, with Löwdin's projections of the states", "program": "our DFT code", "known_error": "In our tests on 61 crystals, our DFT code and VASP agreed within 0.05 eV on a centre and 1 point on a share nine times in ten, but another choice of orbitals often changes a share by 10 to 60% of itself, and typically moves a centre by 0.1 eV, or by 0.3 for an early metal's d and 0.7 for a metal's p."}, "notes": ["Our DFT code projects the states on free atoms' orbitals, made orthogonal by Löwdin's method, and our own script averages over energy, so counts and shares are approximate.", "A shell's centre is the mean energy of the middle 80% of its filled states, over all its element's atoms, and its marks are the means around their 10% and 90% points. Its count includes its share of the bonds, so a formally empty shell has one too.", "Energies are from the Fermi level, and states are counted down to −12 eV, or −17 for Sc 3d, Al 3p, Ge 4s and Ge 4p. A shell may have gaps between its marks, so its centre is a mean and needn't be a level. Weight in a distant band can pull a mark far out, and the centre too.", "Densities of states are of both spins, and are converged to about 5%, except beside narrow peaks and in dips. Those at the Fermi level are averaged over about 0.1 eV, so beside a steep edge they take in its tail.", "The rest of the states lies in shells that aren't named, such as most elements' outer s, or in no orbital, as between the atoms. Most metals' empty p shells aren't projected on, so their neighbours' counts and shares take in part of that weight.", "The d shell of Sc is wide enough to take in part of the neighbours' states, so its weight in the filled states and at the Fermi level can be too high."], "values": {"filled_shells": {"Sc 3d": {"electrons_per_atom": 1.9, "centre_eV": -2.32, "lower_mark_eV": -6.3, "upper_mark_eV": -0.3}, "Ni 3d": {"electrons_per_atom": 8.9, "centre_eV": -2.62, "lower_mark_eV": -3.6, "upper_mark_eV": -1.7}, "Al 3p": {"electrons_per_atom": 2.4, "centre_eV": -3.92, "lower_mark_eV": -8.9, "upper_mark_eV": -1.1}, "Ge 4s": {"electrons_per_atom": 1.3, "centre_eV": -9.46, "lower_mark_eV": -10.9, "upper_mark_eV": -4.8}, "Ge 4p": {"electrons_per_atom": 3.2, "centre_eV": -3.42, "lower_mark_eV": -6.3, "upper_mark_eV": -1.6}}, "states_at_the_fermi_level_per_eV_per_atom": 0.44, "mean_states_per_eV_per_atom_in_ranges_from_the_fermi_level": {"−1.5 to 0 eV": 0.31, "−0.3 to 0 eV": 0.44, "0 to 0.3 eV": 0.53, "0 to 1.5 eV": 0.57}, "shares_at_the_fermi_level_percent": {"Sc 3d": 52, "Al 3p": 17, "Ni 3d": 14, "Ge 4p": 8, "Ge 4s": 1, "the rest": 8}, "states_at_the_fermi_level_per_eV_per_atom_of_its_element": {"Sc 3d": 0.68, "Ni 3d": 0.56, "Al 3p": 0.23, "Ge 4s": 0.025, "Ge 4p": 0.15}}, "structure": {"cell": {"a": 6.646, "c": 3.962}, "sites": [["Sc", "3f", 0.4048, 0, 0], ["Ni", "1a", 0, 0, 0], ["Al", "3g", 0.7669, 0, 0.5], ["Ge", "2d", "1/3", "2/3", 0.5]], "relaxed_in": "r²SCAN", "starting_structure": "a calculated one from the Open Quantum Materials Database"}, "ground_state": {"method": "r²SCAN", "program": "our DFT code", "energy_above_hull_meV_per_atom": 0, "magnetic_order": "none"}, "notes_on_the_results": {"notes": ["Within 1.5 eV of the Fermi level the density of states, per eV and atom and averaged over about 0.1 eV, is highest (0.97) at +1.05 eV. Within 1.5 eV of the Fermi level it is lowest (0.14) at −0.80 eV."]}, "run_times": {"this_property": ["Our DFT code, r²SCAN single point with density of states (9 atoms, 324 k-points, 2,448-point k-mesh for the density of states): 13 s on 16 vCPUs (AMD EPYC)."]}}